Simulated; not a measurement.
{"formula": "MgSc2Se4", "space_group": "Fd-3m", "property": "point defect", "of": {"defect": "N on Se's site"}, "method": {"name": "HSE06 supercell at one k-point, with the atoms held where r²SCAN left them after a search in PBEsol, and corrected for its size", "program": "VASP 6.6.1, with our DFT code for the band gap and the permittivities, and pydefect 0.10.1 for the correction"}, "notes": ["Charges from +1 to −1 were calculated, in a supercell of 56 atoms whose images lie 11.2 Å apart. There, at one mean-value k-point, away from Γ, VASP relaxed ten defect structures with PBEsol, and then, with r²SCAN, the best at each charge that the defect held. A relaxation stops, often at its first step in the second functional, once it is predicted to gain under 4 meV more in the first or 8 meV in the second, and that gain is counted. One that runs out of steps may have up to 50 meV left. The size correction (after Kumagai and Oba) uses a static permittivity of 14.6.", "The remaining notes are on the crystal's structure and ground state.", "The gap in r²SCAN is typically 20 to 30% too narrow, by our tests."], "caution": "Some of these results are doubtful; see the notes after them.", "values": {"host_band_gap_eV": 2.03, "stable_charges": [1, -1], "further_charges_may_be_stable": true, "transition_levels": [{"charges": "+1/-1", "above_valence_band_eV": 0.16, "below_conduction_band_eV": 1.87}]}, "structure": {"origin_choice": 2, "cell": {"a": 11.176}, "sites": [["Mg", "8a", 0.125, 0.125, 0.125], ["Sc", "16d", 0.5, 0.5, 0.5], ["Se", "32e", 0.2575, 0.2575, 0.2575]], "relaxed_in": "r²SCAN", "starting_structure": "a calculated one from the Materials Project"}, "ground_state": {"method": "r²SCAN", "program": "our DFT code", "energy_above_hull_meV_per_atom": 0, "magnetic_order": "none"}, "notes_on_the_results": {"notes": ["VASP then ran HSE06 on three of the defect's structures and on the perfect cell, with the atoms held. Those are the states that were stable in r²SCAN or might become so, and the hybrid hasn't tested any other charge. The valence-band top is the perfect cell's highest level, moved by r²SCAN's step from its k-point to the true top, and the gap of 2.0 eV is HSE06's by our DFT code.", "As the Fermi level rises through the gap, the defect's charge goes from +1 to −1. (+1/−1) lies 0.16 eV above the valence-band top and 1.87 eV below the conduction-band bottom. It takes more than one electron at once (negative U), and there the charge 0 lies 0.10 eV higher by a hydrogen-like estimate.", "Counting from the valence-band top, the study from r²SCAN's energies, in the same gap, has (0/−1) shallow, about 0.057 eV from the valence-band top by a hydrogen-like model.", "At a charge of −1, it has 3 Sc at 2.13 Å and 1 Mg at 2.15 Å, where Se had 1 Mg at 2.57 Å and 3 Sc at 2.71 Å, and lies 0.3 Å off the site, and one Mg atom has moved 0.7 Å towards the defect's site. At a charge of +1, it has 1 Se at 1.92 Å and 2 Sc at 2.01 Å, where Se had 1 Mg at 2.57 Å and 3 Sc at 2.71 Å (of which 1 Mg is now 6.04 Å away and 1 Sc is now 3.97 Å away), and lies 2.1 Å off the site, and one Mg atom has moved 1.8 Å away from the defect's site.", "In HSE06 some of the charge is in a band at a charge of 0, so that state is left out.", "At a charge of +1 it has moved so far that it is really an interstitial beside a vacancy. Only the nearest neighbours are listed, so longer bonds may be left out.", "A charge of 0 came out stable in r²SCAN, and here its energy is only an estimate, so the level that skips it may be false.", "The remaining notes are on the crystal's structure and ground state.", "Learned potentials relaxed some other structures of this formula and put them higher, and DFT didn't calculate them, so one may still be lower."], "on_the_method": {"known_error": "Only two deep acceptors' levels were checked, which were 0.06 and 0.13 eV deeper than measured."}}, "run_times": {"this_property": ["Our DFT code, r²SCAN single point (14 atoms, 3×3×3 k-mesh): 5 s on 4 vCPUs (AMD EPYC 9R45).", "Our DFT code, HSE06 single point (14 atoms, 3×3×3 k-mesh): 29 s on 16 vCPUs (AMD EPYC).", "Our DFT code, r²SCAN single point with band energies (14 atoms, 4×4×4 k-mesh, bands at 4 k-points): 10 s on 4 vCPUs (AMD EPYC).", "Our DFT code, r²SCAN DFPT Γ-point phonons, permittivity and Born charges with their ground state (14 atoms, 4×4×4 k-mesh, further k-points of its own for the field's response): 1.8 min on 4 vCPUs (AMD EPYC 9R45).", "pydefect, finite-size charge corrections, 13 runs: 2 to 4 s each on 4 vCPUs (AMD EPYC), summing to 33 s.", "Its runs, timed or not, include those on the perfect crystal, and the semilocal search for the defect's structures."]}}